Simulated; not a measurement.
{"formula": "C5H8N2O4S", "space_group": "P2_1/c", "property": "refractive index and optical absorption", "method": {"name": "r²SCAN+rVV10 by independent particles, moved to HSE06's gap, without excitons, local fields, phonons or spin–orbit coupling", "program": "dft", "known_error": "In our tests on three crystals of molecules or rare-gas atoms the refractive index was 6 to 9% too high, partly because their relaxed cells are denser than the measured ones."}, "notes": ["Local fields, which are strong in a molecule or a molecular ion, would lower the index most along its bonds, and can halve the birefringence, though they hardly changed a carbonate's.", "The onsets rest on HSE06's gap, which is too narrow in such crystals, and leave out excitons, which lower a real edge and so take back much of that error, or reverse it. In our two tests, that gap lay 0.3 and 0.4 eV above the measured edge of absorption.", "Coordinates of k are in the reciprocal axes of the conventional cell.", "The remaining notes are on the crystal's structure and ground state.", "In a crystal of molecules, the gap in r²SCAN+rVV10 was typically 35 to 45% narrower than by G₀W₀ in our tests."], "structure": {"cell": {"a": 10.932, "b": 6.19, "c": 13.714, "beta": 127.42}, "sites": [["C", "4e", 0.0227, 0.24, 0.2683], ["C", "4e", 0.0415, 0.7454, 0.1675], ["C", "4e", 0.0624, 0.25, 0.4625], ["C", "4e", 0.1787, 0.2397, 0.3325], ["C", "4e", 0.2171, 0.2505, 0.5207], ["H", "4e", 0.0183, 0.2459, 0.015], ["H", "4e", 0.0526, 0.7363, 0.3312], ["H", "4e", 0.2351, 0.2346, 0.2895], ["H", "4e", 0.2349, 0.748, 0.6778], ["H", "4e", 0.2688, 0.7463, 0.3197], ["H", "4e", 0.3009, 0.244, 0.1195], ["H", "4e", 0.3899, 0.2454, 0.5002], ["H", "4e", 0.4941, 0.0084, 0.7711], ["O", "4e", 0.2769, 0.7441, 0.5624], ["O", "4e", 0.4304, 0.7396, 0.988], ["O", "4e", 0.4795, 0.0603, 0.3221], ["O", "4e", 0.4792, 0.047, 0.8354], ["N", "4e", 0.1927, 0.7469, 0.2265], ["N", "4e", 0.2736, 0.2454, 0.4565], ["S", "4e", 0.4298, 0.7411, 0.0935]], "relaxed_in": "r²SCAN+rVV10", "starting_structure": "a measured one from the Crystallography Open Database"}, "values": {"refractive_index_at_long_wavelengths": 1.71, "electronic_permittivity": 2.92, "refractive_index_at_589_nm": 1.75, "refractive_index_at_589_nm_by_polarisation": {"along b": 1.53, "at 9° from c": 1.75, "nearly perpendicular to the bc plane": 1.94}, "birefringence_at_long_wavelengths": 0.355, "birefringence_at_589_nm": 0.408, "abbe_number": 25, "onset_of_direct_absorption_at_1_per_μm_eV": 4.77, "onset_above_band_gap_eV": 0.01, "onset_of_direct_absorption_at_10_per_μm_eV": 4.8, "direct_absorption_at_589_nm_per_μm": 0, "efficiency_of_an_ideal_solar_cell_0.5_μm_thick_by_direct_absorption_percent": 0.0}, "ground_state": {"method": "r²SCAN+rVV10", "program": "dft", "energy_above_hull_meV_per_atom": 152, "magnetic_order": "none"}, "notes_on_the_results": {"notes": ["Every transition is moved up by 0.83 eV, which makes the least direct gap 4.77 eV, as in HSE06. That is also its band gap, to within 0.02 eV.", "The transition across r²SCAN+rVV10's least direct gap, at the zone-boundary point k = (0.5, 0, 0), is allowed: its Kane energy 2|p|²/m is 1.38 eV, as a mean over polarisations.", "Some polarisation reaches 1 per μm at 4.77 eV, and at 4.92 eV all of them do, a spread of 0.14 eV. The first polarisation lies at 55° from a and the last at 11° from c, 83° apart.", "Up to 12 eV, the mean ε₂, smoothed by 0.1 eV, has peaks of 7.3 at 5.1 eV, 2.8 at 6.5 eV, 1.2 at 8.8 eV and 2.3 at 11.4 eV.", "The remaining notes are on the crystal's structure and ground state.", "Its volume ends 5% smaller than in the measured structure from which it began. The calculation leaves out thermal and zero-point expansion."]}, "run_times": {"this_property": ["HSE06 single point with band energies (80 atoms, 12 k-points, bands at 7 k-points): 40 s on 32 vCPUs (Intel Xeon).", "r²SCAN+rVV10 single point with independent-particle optics (80 atoms, 24 k-points, 12-point k-mesh for the optics, 320 bands, k·p interpolation between the k-points): 85 s on 16 vCPUs (Intel Xeon).", "r²SCAN+rVV10 single point with independent-particle optics (80 atoms, 24 k-points, 1 k-point for the optics, 118 empty bands): 52 s on 16 vCPUs (Intel Xeon).", "Together these used 58 vCPU-minutes."]}}